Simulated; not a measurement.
{"formula": "SrCuCoF6", "space_group": "C2", "property": "infrared spectrum", "method": {"name": "r²SCAN+U (U = 2.3 eV on Co), from the harmonic vibrations at Γ and the Born charges, with those charges from Berry phases, and with the electronic permittivity in HSE06", "program": "dft", "known_error": "In our tests of r²SCAN on 200 measured infrared and Raman lines of 41 crystals, half of the frequencies were within 1.6% and nine in ten within 7%, soft ones worst, but no intensity was compared with a measurement; none of those tests was on a magnet."}, "notes": ["In our tests HSE06's electronic permittivity was 5% below the measured one in MnO, and 7 to 25% below PBEsol+U's in four oxides.", "By symmetry, the optical modes are 11A + 13B, seen in both Raman and infrared spectra.", "Only a few kinds of bond are examined in naming a mode's motion, so it may also stretch others.", "The lines are at their harmonic, transverse frequencies. Stability away from Γ wasn't calculated. Intensities are areas, averaged over directions and for a mole of the formula as it's written. A relative one has the largest as 100. Brackets give the direction of the field that is absorbed. Only the main shares of the kinetic energy are given.", "The remaining notes are on the crystal's structure and ground state.", "r²SCAN+U can choose the wrong magnetic order, or give one to a crystal that really has none."], "caution": "Some of these results are doubtful; see the notes after them.", "values": {"infrared_active_lines": 24, "strongest_line_cm-1": 376, "its_intensity_km_per_mol": 356, "total_intensity_km_per_mol": 1841, "highest_polar_longitudinal_frequency_cm-1": 524, "lines": [{"frequency_cm-1": 87, "symmetry": "B (⊥ b)", "relative_intensity": 20, "raman_active": true, "kinetic_energy": "F 70%, Sr 27%"}, {"frequency_cm-1": 111, "symmetry": "B (⊥ b)", "relative_intensity": 2, "raman_active": true, "kinetic_energy": "F 53%, Cu 23%, Co 18%"}, {"frequency_cm-1": 122, "symmetry": "A (∥ b)", "relative_intensity": 16, "raman_active": true, "kinetic_energy": "F 82%, Sr 16%"}, {"frequency_cm-1": 129, "symmetry": "A (∥ b)", "relative_intensity": 11, "raman_active": true, "kinetic_energy": "F 50%, Sr 42%"}, {"frequency_cm-1": 135, "symmetry": "B (⊥ b)", "relative_intensity": 7, "raman_active": true, "kinetic_energy": "Sr 40%, F 39%, Cu 16%"}, {"frequency_cm-1": 148, "symmetry": "B (⊥ b)", "relative_intensity": 9, "raman_active": true, "kinetic_energy": "F 41%, Co 23%, Sr 21%"}, {"frequency_cm-1": 176, "symmetry": "A (∥ b)", "relative_intensity": 3, "raman_active": true, "kinetic_energy": "F 77%"}, {"frequency_cm-1": 177, "symmetry": "B (⊥ b)", "relative_intensity": 13, "raman_active": true, "kinetic_energy": "F 64%, Cu 21%"}, {"frequency_cm-1": 198, "symmetry": "B (⊥ b)", "relative_intensity": 31, "raman_active": true, "kinetic_energy": "F 51%, Cu 29%, Co 15%", "motion": "stretches Cu–F"}, {"frequency_cm-1": 220, "symmetry": "A (∥ b)", "relative_intensity": 1, "raman_active": true, "kinetic_energy": "F 71%, Co 22%"}, {"frequency_cm-1": 225, "symmetry": "B (⊥ b)", "relative_intensity": 7, "raman_active": true, "kinetic_energy": "Sr 34%, F 33%, Co 17%"}, {"frequency_cm-1": 225, "symmetry": "A (∥ b)", "relative_intensity": 0, "raman_active": true, "kinetic_energy": "F 87%"}, {"frequency_cm-1": 250, "symmetry": "A (∥ b)", "relative_intensity": 0, "raman_active": true, "kinetic_energy": "F 56%, Co 23%, Cu 21%"}, {"frequency_cm-1": 261, "symmetry": "B (⊥ b)", "relative_intensity": 18, "raman_active": true, "kinetic_energy": "F 90%", "motion": "stretches Cu–F and Co–F"}, {"frequency_cm-1": 264, "symmetry": "B (⊥ b)", "relative_intensity": 27, "raman_active": true, "kinetic_energy": "F 66%, Co 26%"}, {"frequency_cm-1": 300, "symmetry": "A (∥ b)", "relative_intensity": 6, "raman_active": true, "kinetic_energy": "F 96%", "motion": "stretches Co–F"}, {"frequency_cm-1": 312, "symmetry": "B (⊥ b)", "relative_intensity": 9, "raman_active": true, "kinetic_energy": "F 95%", "motion": "stretches Co–F"}, {"frequency_cm-1": 346, "symmetry": "B (⊥ b)", "relative_intensity": 49, "raman_active": true, "kinetic_energy": "F 84%", "motion": "stretches Co–F"}, {"frequency_cm-1": 376, "symmetry": "A (∥ b)", "relative_intensity": 100, "raman_active": true, "kinetic_energy": "F 75%, Co 19%", "motion": "stretches Co–F"}, {"frequency_cm-1": 402, "symmetry": "B (⊥ b)", "relative_intensity": 88, "raman_active": true, "kinetic_energy": "F 71%, Co 25%", "motion": "stretches Co–F"}, {"frequency_cm-1": 427, "symmetry": "A (∥ b)", "relative_intensity": 27, "raman_active": true, "kinetic_energy": "F 96%", "motion": "stretches Co–F"}, {"frequency_cm-1": 438, "symmetry": "B (⊥ b)", "relative_intensity": 46, "raman_active": true, "kinetic_energy": "F 72%, Cu 27%", "motion": "stretches Cu–F"}, {"frequency_cm-1": 450, "symmetry": "A (∥ b)", "relative_intensity": 17, "raman_active": true, "kinetic_energy": "F 78%, Cu 20%", "motion": "stretches Cu–F"}, {"frequency_cm-1": 465, "symmetry": "A (∥ b)", "relative_intensity": 8, "raman_active": true, "kinetic_energy": "F 98%", "motion": "stretches Cu–F"}]}, "structure": {"cell": {"a": 5.507, "b": 8.934, "c": 5.215, "beta": 92.59}, "sites": [["Sr", "2a", 0, 0, 0], ["Cu", "2b", 0, 0.3243, 0.5], ["Co", "2b", 0, 0.6647, 0.5], ["F", "4c", 0.1437, 0.4845, 0.7025], ["F", "4c", 0.1693, 0.8066, 0.7412], ["F", "4c", 0.178, 0.1738, 0.6942]], "relaxed_in": "r²SCAN+U (U = 2.3 eV on Co)", "starting_structure": "a calculated one from the Alexandria database"}, "ground_state": {"method": "r²SCAN+U", "program": "dft", "energy_above_hull_meV_per_atom": 47, "magnetic_order": "antiferromagnetic"}, "notes_on_the_results": {"notes": ["The second strongest line, at 402 cm⁻¹, is 88% as strong as the strongest, so a small error could make them change places.", "The Born charges, as means over directions and each element's atoms, are 2.52 for Sr, 1.99 for Cu, 2.09 for Co and −1.10 for F. A line's dipole needn't follow from the mean Born charges, since their principal values run from −1.51 to −0.59 for F.", "The remaining notes are on the crystal's structure and ground state.", "The crystal's relaxation began in space group P312 with 9 atoms in the primitive cell, and didn't keep that symmetry.", "The crystal has moments on Cu, which has no U, and in our tests on such compounds the gap in r²SCAN+U was typically a third of HSE06's."]}, "run_times": {"this_property": ["r²SCAN+U finite-difference Γ-point phonons with their ground state (18 atoms, 90 k-points, spin-polarised): 88 min on 16 vCPUs (AMD EPYC).", "r²SCAN+U single point with Berry-phase polarisation, 28 runs (18 atoms, 245 k-points, spin-polarised): 26 s to 2.6 min each on 16 vCPUs, summing to 39 min.", "HSE06 single point (18 atoms, 36 k-points, spin-polarised): 10 min on 16 vCPUs (AMD EPYC).", "HSE06 DFPT permittivity and Born charges with their ground state (18 atoms, 36 k-points, further k-points of its own for the field's response, spin-polarised): 5.0 min on 32 vCPUs (AMD EPYC).", "Together these used 39 vCPU-hours."]}}